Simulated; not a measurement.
{"formula": "Ca2SnBr6", "space_group": "P-31m", "property": "Mössbauer parameters", "of": {"nucleus": "119Sn"}, "method": {"name": "r²SCAN+rVV10", "program": "dft", "known_error": "In our tests its isomer shifts missed 27 measured ones by 0.12 mm/s on average, and its splittings were typically a quarter off, and too large for tin(II)."}, "notes": ["The parameters are for atoms at rest. Velocities are for the γ ray of 23.87 keV. The splitting has the sign of eQVzz, for the excited level's tabulated quadrupole moment Q of −132 mb (Stone, IAEA, INDC(NDS)-0833, 2021).", "The isomer shift is against CaSnO₃ or SnO₂, from the density at the nucleus by a straight line that is fitted to the measured shifts of 27 sites. How well it ranks similar crystals hasn't been tested.", "Spin–orbit coupling is left out, which can move the gradients at and beside Sn. In our tests it moved some heavy elements' by next to nothing, and Bi's in Bi₂Se₃ by over half.", "The remaining notes are on the crystal's structure and ground state.", "The gap of a halide in r²SCAN+rVV10 is typically 25 to 35% too narrow, by our tests."], "values": {"sites": {"Sn": {"isomer_shift_mm_per_s": 4.25, "quadrupole_splitting_mm_per_s": -0.19, "Vzz_1e21_V_per_m2": 2.3, "asymmetry": 0, "Vzz_axis": "along c"}}}, "structure": {"cell": {"a": 7.381, "c": 6.247}, "sites": [["Ca", "2c", "1/3", "2/3", 0], ["Sn", "1a", 0, 0, 0], ["Br", "6k", 0.3425, 0, 0.2531]], "relaxed_in": "r²SCAN+rVV10", "starting_structure": "a calculated one from the Alexandria database"}, "ground_state": {"method": "r²SCAN+rVV10", "program": "dft", "energy_above_hull_meV_per_atom": 14, "magnetic_order": "none"}, "notes_on_the_results": {"notes": ["By Löwdin's projections, Sn's valence shell holds 1.97 s and 1.44 p electrons, of which the p orbital along the axis of Vzz holds 0.45 electrons, and the two across it 0.50 each on average. These counts move charge from anions to cations, so they compare only between sites with like neighbours, and to about 0.03 electron. In our tests an imbalance of under 0.2 electron followed the gradient poorly. In a few test crystals an s electron was worth about +3.6 mm/s of shift, and a p electron −0.4."]}, "run_times": {"this_property": ["r²SCAN+rVV10 single point with electric field gradients (9 atoms, 150 k-points): 16 s on 4 vCPUs (Intel Xeon).", "r²SCAN+rVV10 single point (9 atoms, 150 k-points): 20 s on 4 vCPUs (Intel Xeon).", "Together these used 2.4 vCPU-minutes."]}}